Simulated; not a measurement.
{"formula": "Sr2Au3Al4Sb", "space_group": "P-4m2", "property": "orbital make-up of the electronic states", "method": {"name": "r²SCAN, with Löwdin's projections of the states", "program": "our DFT code", "known_error": "In our tests on 61 crystals, our DFT code and VASP agreed within 0.05 eV on a centre and 1 point on a share nine times in ten, but another choice of orbitals often changes a share by 10 to 60% of itself, and typically moves a centre by 0.1 eV, or by 0.3 for an early metal's d and 0.7 for a metal's p."}, "notes": ["Our DFT code projects the states on free atoms' orbitals, made orthogonal by Löwdin's method, and our own script averages over energy, so counts and shares are approximate.", "A shell's centre is the mean energy of the middle 80% of its filled states, over all its element's atoms, and its marks are the means around their 10% and 90% points. Its count includes its share of the bonds, so a formally empty shell has one too.", "Energies are from the Fermi level, and states are counted down to −12 eV, or −17 for Al 3p, Sb 5s and Sb 5p. A shell may have gaps between its marks, so its centre is a mean and needn't be a level. Weight in a distant band can pull a mark far out, and the centre too.", "Densities of states are of both spins, and are converged to about 5%, except beside narrow peaks and in dips. Those at the Fermi level are averaged over about 0.1 eV, so beside a steep edge they take in its tail.", "The rest of the states lies in shells that aren't named, such as most elements' outer s, or in no orbital, as between the atoms. Most metals' empty p shells aren't projected on, so their neighbours' counts and shares take in part of that weight.", "The empty d shell of Sr is projected on for the shares, and not for the counts.", "The d shell of Sr is wide enough to take in part of the neighbours' states, so its weight at the Fermi level can be too high.", "These states are calculated without spin–orbit coupling, which would split Au 5d and Sb 5p."], "structure": {"cell": {"a": 4.528, "c": 10.797}, "sites": [["Sr", "2g", 0, 0.5, 0.2561], ["Au", "1a", 0, 0, 0], ["Au", "2g", 0, 0.5, 0.6223], ["Al", "1c", 0.5, 0.5, 0.5], ["Al", "1d", 0, 0, 0.5], ["Al", "2g", 0, 0.5, 0.8547], ["Sb", "1b", 0.5, 0.5, 0]], "relaxed_in": "r²SCAN", "starting_structure": "a calculated one from the Alexandria database"}, "values": {"filled_shells": {"Au 5d": {"electrons_per_atom": 9.6, "centre_eV": -5.32, "lower_mark_eV": -6.2, "upper_mark_eV": -4.1}, "Al 3p": {"electrons_per_atom": 2.5, "centre_eV": -3.1, "lower_mark_eV": -7.3, "upper_mark_eV": -0.4}, "Sb 5s": {"electrons_per_atom": 1.6, "centre_eV": -9.91, "lower_mark_eV": -11.5, "upper_mark_eV": -3.0}, "Sb 5p": {"electrons_per_atom": 3.6, "centre_eV": -4.04, "lower_mark_eV": -7.3, "upper_mark_eV": -1.1}}, "states_at_the_fermi_level_per_eV_per_atom": 0.4, "mean_states_per_eV_per_atom_in_ranges_from_the_fermi_level": {"−1.5 to 0 eV": 0.41, "−0.3 to 0 eV": 0.46, "0 to 0.3 eV": 0.35, "0 to 1.5 eV": 0.28}, "shares_at_the_fermi_level_percent": {"Al 3p": 40, "Sr 4d": 25, "Sb 5p": 8, "Au 5d": 6, "Sb 5s": 1, "the rest": 21}, "states_at_the_fermi_level_per_eV_per_atom_of_its_element": {"Sr 4d": 0.49, "Au 5d": 0.084, "Al 3p": 0.4, "Sb 5s": 0.04, "Sb 5p": 0.31}}, "ground_state": {"method": "r²SCAN", "program": "our DFT code", "energy_above_hull_meV_per_atom": 127, "magnetic_order": "none"}, "notes_on_the_results": {"notes": ["Within 1.5 eV of the Fermi level the density of states, per eV and atom and averaged over about 0.1 eV, is highest (0.53) at −0.70 eV. Within 1.5 eV of the Fermi level it is lowest (0.21) at +1.10 eV."]}, "run_times": {"this_property": ["Our DFT code, r²SCAN single point with density of states, 2 runs (10 atoms, 256 k-points, 1,350-point k-mesh for the density of states): 18 to 47 s each on 16 vCPUs.", "Of these, the runs added for the analysis of the shells (methods run: r²SCAN) used 13 vCPU-minutes.", "Of these, the runs added for the analysis of the Fermi level (methods run: r²SCAN) used 4.8 vCPU-minutes.", "A calculation may also rest on runs that weren't added for it."]}}